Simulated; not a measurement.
{"formula": "BaCu3P3", "space_group": "Pm-3n", "property": "relaxed structure and formation energy", "method": {"name": "r²SCAN", "program": "dft", "known_error": "On compounds other than oxides and halides in our tests, it missed measured formation enthalpies by 0.06 eV per atom and volumes by 1.6% on average. Its competing phases and elements may have used any of our builds. Put on one zero, their energies agreed within 0.13 meV per atom in nine of ten, but about one magnetic run in fifty ended in another state."}, "notes": ["A learned potential took the relaxation's first steps, and DFT finished it. No distortion of lower symmetry was looked for, except any that an order of spins or orbitals brings, so the crystal may be unstable against one.", "The hull is built from a list of measured and predicted phases of these elements, in the same method. Most of those were relaxed by a learned potential and then loosely by DFT, which in a few left the potential's cell as it was.", "In our tests the cohesive energies of 22 transition metals missed by 0.4 eV per atom on average, and a compound carries its elements' errors in proportion.", "The states at the Fermi level are averaged over about 0.1 eV.", "The formation energy is relative to bcc Ba, fcc Cu and black P (measured enthalpies usually start from red P or else from white P, which lies higher).", "Our list of phases has no other structure of this formula, so none was compared."], "structure": {"cell": {"a": 6.414}, "sites": [["Ba", "2a", 0, 0, 0], ["Cu", "6c", 0.25, 0, 0.5], ["P", "6d", 0.25, 0.5, 0]], "relaxed_in": "r²SCAN", "before_relaxation": {"source": "a calculated one from the Alexandria database", "space_group": "Pm-3n", "cell": {"a": 6.465}, "sites": [["Ba", "2a", 0, 0, 0], ["Cu", "6c", 0.25, 0, 0.5], ["P", "6d", 0.25, 0.5, 0]]}}, "values": {"formation_energy_eV_per_atom": -0.474, "energy_above_hull_meV_per_atom": 68, "cohesive_energy_eV_per_atom": 3.88, "band_gap_eV": 0.0, "states_at_fermi_level_per_eV_per_atom": 0.45, "unenhanced_sommerfeld_coefficient_mJ_per_K2_per_mol_of_atoms": 1.06, "density_g_per_cm3": 5.3, "volume_Å3_per_atom": 18.85, "magnetic_order": "none", "dimensions_of_bonding": 3, "is_polar": false, "nearest_neighbours_Å": {"Cu–P": 2.27, "Ba–Cu": 3.59}, "neighbours": {"Ba": "12 Cu at 3.59 Å and 12 P at 3.59 Å [BaP₁₂ icosahedron]", "Cu": "4 P at 2.27 Å, 2 Cu at 3.21 Å and 4 Ba at 3.59 Å [CuP₄ tetrahedron, angles 90 to 120°]", "P": "4 Cu at 2.27 Å and 4 Ba at 3.59 Å"}, "lowest_mixture_of_other_formulas": [{"formula": "BaCu8P4", "space_group": "I4/m", "share_of_atoms": 0.387, "formation_energy_eV_per_atom": -0.355, "structure_is_from": "the Materials Project"}, {"formula": "Ba2Cu3P4", "space_group": "Ibam", "share_of_atoms": 0.321, "formation_energy_eV_per_atom": -0.73, "structure_is_from": "the Materials Project"}, {"formula": "BaCu2P4", "space_group": "Fddd", "share_of_atoms": 0.292, "formation_energy_eV_per_atom": -0.583, "structure_is_from": "the Materials Project"}], "energy_above_that_mixture_meV_per_atom": 68}, "notes_on_the_results": {"notes": ["Through its 12 P, Ba shares faces with 8 Ba and 12 Cu, edges with 6 Ba, and corners with 12 Cu. Through its 4 P, Cu shares faces with 4 Ba, edges with 2 Cu, and corners with 4 Ba and 8 Cu (Cu–P–Cu 120°).", "No lower state came from starting with parallel or opposed spins."]}, "run_times": {"relaxation_and_ground_state": ["The learned potential PET-MAD, first guess at the structure, which DFT may not use (14 atoms): 10 s on 4 vCPUs (AMD EPYC).", "r²SCAN single point, 8 runs (14 atoms): from 12 s (128 k-points, light settings) to 47 s (128 k-points, spin-polarised, light settings) on 4 vCPUs (Intel Xeon), summing to 3.6 min.", "r²SCAN single point, 3 runs (28 atoms, spin-polarised, light settings): from 13 s to 60 s (both of those: 64 k-points) on 16 vCPUs, summing to 1.9 min.", "r²SCAN relaxation (14 atoms, 128 k-points, 6 steps): 29 s on 4 vCPUs (Intel Xeon).", "r²SCAN single point with band energies, 2 runs (14 atoms, 256 k-points, bands at 44 k-points): 10 to 11 s each on 16 vCPUs.", "Together these used 52 vCPU-minutes."]}}